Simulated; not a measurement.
{"formula": "Ba2BiSbS5", "space_group": "Cmc2_1", "property": "effective masses", "method": {"name": "r²SCAN+rVV10 without spin–orbit coupling or phonons, as the bare bands' conductivity masses, averaged over each edge's carriers at 300 K", "program": "The DFT code and BoltzTraP2 26.3.1", "known_error": "Without spin–orbit coupling, masses in compounds of Tl, Pb, Bi, Po or At can be far off, and in our tests on two lead chalcogenides were about four times the measured ones or more."}, "notes": ["A carrier's mass is the harmonic mean over directions.", "The distance to the next band is the least at one k-point, among the states within 0.1 eV of the edge.", "Spin–orbit coupling on its heavy atoms can change the masses markedly.", "Coordinates of k are in the reciprocal axes of the conventional cell.", "The remaining notes are on the crystal's structure and ground state.", "Without spin–orbit coupling, the gap in r²SCAN+rVV10 of a compound of Pb, Bi or Po can be far wider than the real one, as it is in PbTe and Bi₂Te₃.", "With spin–orbit coupling a gap in r²SCAN+rVV10 is usually too narrow, so it needn't be nearer the real one than the gap without."], "values": {"electron_mass_mₑ": 0.58, "electron_masses_by_direction_mₑ": {"along b": 0.38, "along a": 0.59, "along c": 1.1}, "electron_density_of_states_mass_mₑ": 0.6, "effective_density_of_conduction_states_at_300_K_per_cm3": 1.2e+19, "conduction_bottom_at": "zone-boundary point k = (0, 1, 0)", "distance_to_the_next_conduction_band_eV": 0.16, "hole_mass_mₑ": 0.74, "hole_masses_by_direction_mₑ": {"along c": 0.37, "along a": 0.84, "along b": 8.1}, "hole_density_of_states_mass_mₑ": 1.7, "effective_density_of_valence_states_at_300_K_per_cm3": 5.8e+19, "valence_top_at": "zone-boundary point k = (0.5, 0.5, 0)", "distance_to_the_next_valence_band_eV": 0.84}, "structure": {"cell": {"a": 4.315, "b": 18.139, "c": 12.828}, "sites": [["Ba", "4a", 0, 0.1047, 0], ["Ba", "4a", 0, 0.1341, 0.3746], ["Bi", "4a", 0, 0.2177, 0.6565], ["Sb", "4a", 0, 0.4589, 0.226], ["S", "4a", 0, 0.0631, 0.6121], ["S", "4a", 0, 0.2763, 0.0161], ["S", "4a", 0, 0.329, 0.3052], ["S", "4a", 0, 0.3643, 0.6854], ["S", "4a", 0, 0.4931, 0.9147]], "relaxed_in": "r²SCAN+rVV10", "starting_structure": "a calculated one from the Alexandria database"}, "ground_state": {"method": "r²SCAN+rVV10", "program": "dft", "energy_above_hull_meV_per_atom": 75, "magnetic_order": "none"}, "run_times": {"this_property": ["r²SCAN+rVV10 single point with band energies, 6 runs (18 atoms, 80 k-points): from 21 s (bands at 28 k-points) to 67 s (bands at 245 k-points) on 16 vCPUs (AMD EPYC), summing to 5.5 min.", "BoltzTraP2, band interpolation and Boltzmann transport (18 atoms, 3 bands, 541 irreducible k-points): 14 s on 4 vCPUs (AMD EPYC).", "Together these used 89 vCPU-minutes."]}}